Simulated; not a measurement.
{"formula": "YNi2In2", "space_group": "P4/nmm", "property": "optical response and colour of a metal", "method": {"name": "r²SCAN", "program": "dft", "known_error": "In our tests on 21 metals, its reflectance near 633 nm missed the measured one by 4 percentage points in the median, but by 19 to 28 in copper, TiN and AuAl₂, and in an earlier test by 38 in VN."}, "notes": ["The spectrum is that of independent particles, without local fields or spin–orbit coupling. The free electrons' damping isn't calculated, but taken as 0.1 eV. The transitions between bands are smeared by 0.1 eV, and their lifetimes, which would smooth peaks and dips, are left out.", "A reflectance is a flat surface's at normal incidence, and the colour is that of its mirror reflection in daylight. They and ε are means over polarisations. The film is free-standing and has that mean ε, and the sunlight is AM1.5G. The sphere is far smaller than the wavelength, and a value for a range is a mean over photon energy.", "The lowest plasmon is taken as the first energy at which ε₁ rises through zero with an ε₂ under 2, or under 5 if that zero is sharp. The strongest peak of energy loss can lie far higher. Over 8 eV ε₁ often grazes zero, so the plasmon can be many eV wide, and another zero could have counted. Its energy hasn't been tested against measurement."], "structure": {"origin_choice": 2, "cell": {"a": 4.411, "c": 9.913}, "sites": [["Y", "2c", 0.25, 0.25, 0.2334], ["Ni", "2a", 0.75, 0.25, 0], ["Ni", "2c", 0.25, 0.25, 0.6309], ["In", "2b", 0.75, 0.25, 0.5], ["In", "2c", 0.25, 0.25, 0.8777]], "relaxed_in": "r²SCAN", "starting_structure": "a guess, made by putting other elements into a known structure and scaling its cell"}, "values": {"unscreened_plasma_energy_of_free_electrons_eV": 4.78, "least_unscreened_plasma_energy_over_polarisations_eV": 3.81, "polarisation_of_plasmon_and_onset": "across c", "lowest_plasmon_eV": 12.2, "interband_onset_eV": null, "reflectance_percent": {"450 nm": 44, "550 nm": 49, "633 nm": 60, "650 nm": 61}, "permittivity_at_633_nm": {"ε1": -6.7, "ε2": 11}, "interband_ε2": {"0.5 eV": 70, "0.75 eV": 36, "1 eV": 22, "1.25 eV": 13, "1.5 eV": 18, "2 eV": 10, "3 eV": 8.9, "5 eV": 7.7}, "plasmonic_quality_−ε1/ε2_at_633_nm": 0.6, "colour_CIELAB": {"L*": 76, "a*": 6, "b*": 7, "C*": 9}, "sunlight_absorbed_by_an_opaque_piece_percent": 38, "daylight_through_a_10_nm_film_percent": 40, "width_of_hyperbolic_range_eV": 0.0, "absorption_of_a_small_sphere_in_water_um2_per_um3": {"400 to 700 nm": 24, "700 to 1350 nm": 6.4}, "mean_interband_ε2_from_800_to_2500_nm": 28}, "ground_state": {"method": "r²SCAN", "program": "dft", "energy_above_hull_meV_per_atom": 129, "magnetic_order": "none"}, "notes_on_the_results": {"notes": ["The free electrons' plasma energy is 4.78 eV (5.2 across c and 3.8 along c). The plasmon is given for light polarised across c, where the crystal conducts best. That polarisation's ε₁ first rises through zero at 2.46 eV, but with an ε₂ of 9.9 that is too damped to count as a plasmon. The lowest zero that is sharp, or has little loss, is the plasmon at 12.20 eV.", "For light polarised across c, the ε₂ of the transitions between bands is already over 1 at 0.3 eV, the lowest energy that is looked at, so no onset is given. A clear window, in which it stays under 1 just above the plasmon, is looked for only where the plasmon lies under 5 eV.", "At 633 nm, depending on the polarisation, it reflects 60% across c and 58% along c, a contrast of 2 points.", "The absorption of a small sphere of it in water has no strong, clear peak between 0.5 and 5 eV, but rises to 62 μm² per μm³ by 5 eV. The sphere's plasmon needs ε₁ near −3.5 and a small ε₂.", "From 4.46 eV to 4.92 eV, ε₁ is negative for one polarisation and positive for another, and that is the widest of several such stretches. But to count as hyperbolic it has to be larger in size than ε₂ in both, and no such range is 0.05 eV wide. Within that stretch it comes nearest at 4.76 eV, where ε is 0.57 + 7.5i across c and −1.4 + 7.7i along c."]}, "run_times": {"this_property": ["r²SCAN single point with independent-particle optics (10 atoms, 294 k-points, 147-point k-mesh for the optics, 164 bands, k·p interpolation between the k-points): 93 s on 4 vCPUs (AMD EPYC)."]}}